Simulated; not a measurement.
{"formula": "Pd8AlTe2", "space_group": "C2/m", "property": "optical response and colour of a metal", "method": {"name": "r²SCAN", "program": "dft", "known_error": "In our tests on 21 metals, its reflectance near 633 nm missed the measured one by 4 percentage points in the median, but by 19 to 28 in copper, TiN and AuAl₂, and in an earlier test by 38 in VN."}, "notes": ["The spectrum is that of independent particles, without local fields or spin–orbit coupling. The free electrons' damping isn't calculated, but taken as 0.1 eV. The transitions between bands are smeared by 0.1 eV, and their lifetimes, which would smooth peaks and dips, are left out.", "A reflectance is a flat surface's at normal incidence, and the colour is that of its mirror reflection in daylight. They and ε are means over polarisations. The film is free-standing and has that mean ε, and the sunlight is AM1.5G. The sphere is far smaller than the wavelength, and a value for a range is a mean over photon energy.", "The lowest plasmon is taken as the first energy at which ε₁ rises through zero with an ε₂ under 2, or under 5 if that zero is sharp."], "structure": {"cell": {"a": 14.298, "b": 4.238, "c": 6.586, "beta": 113.89}, "sites": [["Pd", "4i", 0.0848, 0, 0.431], ["Pd", "4i", 0.1681, 0, 0.9414], ["Pd", "4i", 0.3209, 0, 0.7354], ["Pd", "4i", 0.4711, 0, 0.184], ["Al", "2a", 0, 0, 0], ["Te", "4i", 0.3251, 0, 0.3305]], "relaxed_in": "r²SCAN", "starting_structure": "a calculated one from the Alexandria database"}, "values": {"unscreened_plasma_energy_of_free_electrons_eV": 3.64, "least_unscreened_plasma_energy_over_polarisations_eV": 3.14, "polarisation_of_plasmon_and_onset": "in the direction in which the crystal conducts best", "lowest_plasmon_eV": null, "interband_onset_eV": null, "reflectance_percent": {"450 nm": 48, "550 nm": 53, "633 nm": 56, "650 nm": 56}, "permittivity_at_633_nm": {"ε1": -3.3, "ε2": 18}, "interband_ε2": {"0.5 eV": 80, "0.75 eV": 44, "1 eV": 35, "1.25 eV": 30, "1.5 eV": 22, "2 eV": 17, "3 eV": 10, "5 eV": 6.2}, "plasmonic_quality_−ε1/ε2_at_633_nm": 0.18, "colour_CIELAB": {"L*": 78, "a*": 0, "b*": 5, "C*": 5}, "sunlight_absorbed_by_an_opaque_piece_percent": 41, "daylight_through_a_10_nm_film_percent": 28, "width_of_hyperbolic_range_eV": 0.0, "absorption_of_a_small_sphere_in_water_um2_per_um3": {"400 to 700 nm": 20, "700 to 1350 nm": 5.5}, "mean_interband_ε2_from_800_to_2500_nm": 38}, "ground_state": {"method": "r²SCAN", "program": "dft", "energy_above_hull_meV_per_atom": 24, "magnetic_order": "none"}, "notes_on_the_results": {"notes": ["The free electrons' plasma energy is 3.64 eV (3.9 nearly perpendicular to the ab plane, 3.9 along b and 3.1 at 3° from a). The plasmon is given for light polarised in the direction in which the crystal conducts best. That polarisation's ε₁ first rises through zero at 3.37 eV, but with an ε₂ of 8.9 that is too damped to count as a plasmon. That polarisation has no plasmon up to 24 eV.", "For light polarised in the direction in which the crystal conducts best, the ε₂ of the transitions between bands is already over 1 at 0.3 eV, the lowest energy that is looked at, so no onset is given.", "At 633 nm, depending on the polarisation, the reflectance runs from 54 to 57%, a contrast of 2 points by the unrounded values.", "The absorption of a small sphere of it in water has no strong, clear peak between 0.5 and 5 eV, but rises to 69 μm² per μm³ by 5 eV. The sphere's plasmon needs ε₁ near −3.5 and a small ε₂.", "From 4.78 eV to 5.56 eV, ε₁ is negative for one polarisation and positive for another, and that is the widest of several such stretches. But to count as hyperbolic it has to be larger in size than ε₂ in both, and no such range is 0.05 eV wide. Within that stretch it comes nearest at 5.35 eV, where ε is −0.51 + 5.4i nearly perpendicular to the ab plane and 0.51 + 5.5i at 3° from a."]}, "run_times": {"this_property": ["r²SCAN single point with independent-particle optics (11 atoms, 360 k-points, 180-point k-mesh for the optics, 186 bands, k·p interpolation between the k-points): 86 s on 16 vCPUs (AMD EPYC)."]}}